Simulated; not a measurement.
{"material": "amorphous SiO₂/largely crystalline HfO₂ with an oxide layer of 75% Ta and 25% Pm", "family": "dipole layers between amorphous silica and largely crystalline hafnia", "design": {"dopant": "Pm", "codopant": "Ta", "share": 75}, "added_cations_1e14_per_cm2": {"Pm": 1.81, "Ta": 5.44}, "method": "Learned potentials made this structure. NEP89 quenched the two films, and PET-MAD relaxed them, and then, with every mass set to 25 u, melted the middle of the stack at 5000 K, held it at 3200 K for 4.5 ps, cooled it to 1400 K in 9 ps and then to 100 K, and relaxed it. r²SCAN in our DFT code at 500 eV (PAW, Γ point, dipole correction) then relaxed it for up to 12 steps, towards 0.12 eV/Å. Atoms tagged 0 stayed where the potentials put them, and those tagged 2 moved as one body. The undoped stacks' and crystalline oxides' values were calculated beforehand in our DFT code, with the same PAW files. A threshold shift is the vacuum step of a blank, which is the same stack with a layer of HfO₂, less this stack's. The learned potential is poor for open 4f shells, so it melted La in place of Pm, and only the DFT relaxation tells the two apart. There Pm is trivalent, with its 4f electrons held in the core, so their levels are left out of the gap.", "check_against_measurements": "This method missed its check: for six elements, differences between mean shifts were 0.32 V off, where 0.25 was allowed and predicting no change gives 0.44. That supports a large change's direction, and not its size. The other quantities are unchecked. No measured shift was compared for Pm.", "limits": "There is no silicon channel, gate metal or fixed charge, and the layer was put at the interface by hand. The potentials have no explicit long-range electrostatics. PET-MAD's energies favour large dipoles more than r²SCAN's do, so it probably exaggerates differences between layers. The slab's free faces can set its gap. The melt's height is fixed by an assumed volume for each oxide, which the added thickness mostly repeats.", "note": "This is one small glass. Its step scatters from glass to glass by 0.6 to 1.2 V, depending on the layer, so only the mean of many is a prediction. A state's shares are as our DFT code divides it among the atoms, and another division would give other shares.", "caution": "Some of these results are doubtful; see the notes after them.", "zero_of_the_shifts": "The blank only adds HfO₂ to HfO₂, which should shift nothing, yet its vacuum step lies 0.26 ± 0.05 V from that of the stack with no layer, for an unknown cause. So the zero of these shifts is unsure by about that much, and those from the blank were mostly more negative than the measured ones. This layer's mean shift is negative from the blank and positive from the stack with no layer, so the calculation doesn't show which way it moves a threshold.", "threshold_shift_of_all_cells_V": {"mean": -0.23, "standard_error": 0.068, "cells": 128, "mean_from_the_stack_with_no_layer": 0.035}, "r2SCAN": {"vacuum_step_hafnia_less_silica_eV": -3.014, "slab_gap_eV": 3.501, "highest_filled_state_shares": {"Si": 0.03, "O": 0.96, "Hf": 0.0, "Ta": 0.01, "Pm": 0.01}, "lowest_empty_state_shares": {"Si": 0.0, "O": 0.39, "Hf": 0.55, "Ta": 0.06, "Pm": 0.0}, "threshold_shift_V": 0.71, "largest_force_left_eV_per_angstrom": 0.064, "dopants": {"Pm": {"effective_coordination_number": 5.03, "oxygen_bond_angstrom": 2.35, "share_of_its_oxygens_on_Si": 0.27, "share_of_its_oxygens_on_Hf": 0.45}, "Ta": {"effective_coordination_number": 5.01, "oxygen_bond_angstrom": 1.936, "share_of_its_oxygens_on_Si": 0.46, "share_of_its_oxygens_on_Hf": 0.31}}, "Si_O_Si_bridges": 39, "oxygens_on_one_Si": 18, "O_O_bonds": 0}, "structure_from_the_learned_potentials": {"cell_angstrom": [10.5, 10.5, 30.0], "elements": "Si O Si Si Si O O Si O O Si O O O O O Si O Si O O O O Si O Si Si O O O O Si O O O Si Si Si O O O Si Si Si Si O Si O O O O O O Si O O Si O O O O O O O O O Si O O Si O O Hf Hf O O O O Hf O Hf O O O O O O O Hf O O O O Hf Hf O O O Hf Hf O O Hf Hf O O O Hf O O O O O O O Hf Hf O Hf O O O O O O O O Hf O Hf O Hf Hf O O Hf O Hf O Hf O Hf Hf O Ta O O Ta O O O O O O O Ta Ta Pm Ta O O O O O O Ta O O Pm O", "tags": "00010100000110000111010101100011010000111011011010101100001101001110101121222121112211121121222212212221221122112221221111221112121121122122111111111111111111111111111111", "positions_angstrom": [[4.517, 4.554, 6.362], [3.075, 4.313, 7.056], [4.161, 9.939, 6.38], [6.999, 8.596, 12.446], [8.043, 7.101, 6.445], [4.331, 0.596, 10.407], [4.951, 3.144, 5.706], [3.866, 0.668, 8.86], [1.1, 3.578, 8.722], [8.564, 9.489, 8.811], [5.426, 1.963, 6.723], [6.95, 0.514, 10.244], [2.36, 4.18, 12.55], [9.339, 2.092, 8.451], [1.422, 2.11, 6.615], [8.844, 5.83, 5.849], [1.598, 0.598, 7.196], [5.871, 9.773, 12.246], [5.697, 0.571, 11.28], [8.235, 9.042, 11.477], [9.036, 8.365, 6.507], [8.217, 2.215, 12.961], [6.899, 2.22, 7.288], [3.44, 5.19, 13.141], [2.257, 0.732, 8.674], [5.141, 6.61, 11.219], [8.33, 10.138, 10.276], [7.51, 6.721, 7.943], [4.508, 1.939, 8.077], [8.569, 0.456, 6.554], [1.747, 8.983, 12.35], [0.729, 9.518, 13.517], [5.689, 4.797, 7.469], [4.655, 5.344, 12.083], [2.621, 10.382, 6.16], [6.006, 6.187, 8.242], [9.541, 4.578, 6.564], [8.461, 1.982, 7.069], [3.971, 7.768, 11.342], [5.536, 6.087, 9.759], [9.532, 0.618, 10.694], [9.264, 9.726, 7.344], [6.699, 2.215, 13.492], [3.062, 8.075, 12.658], [1.624, 3.633, 7.169], [3.056, 7.764, 16.21], [3.113, 9.122, 15.329], [5.227, 0.574, 5.908], [6.486, 7.204, 11.825], [0.638, 4.596, 6.305], [3.993, 4.63, 14.536], [5.017, 7.252, 7.521], [2.405, 2.217, 14.395], [3.759, 9.435, 19.976], [9.304, 4.631, 8.198], [4.519, 5.859, 5.371], [5.155, 7.275, 5.894], [0.322, 10.137, 7.388], [6.727, 7.787, 17.734], [5.695, 9.163, 15.784], [6.736, 7.377, 5.51], [2.678, 6.624, 13.287], [4.384, 8.617, 5.473], [4.37, 9.854, 8.019], [3.66, 10.422, 16.185], [9.76, 3.326, 10.671], [1.64, 2.897, 13.187], [8.979, 3.137, 6.048], [3.824, 8.838, 13.892], [10.008, 3.449, 9.083], [5.718, 1.896, 12.235], [1.325, 1.933, 11.906], [3.694, 2.934, 23.108], [1.832, 6.318, 20.534], [8.937, 1.523, 22.623], [3.696, 1.561, 24.583], [1.947, 4.052, 22.806], [2.349, 9.873, 19.281], [0.195, 2.937, 23.104], [7.179, 2.639, 20.939], [5.514, 1.266, 20.556], [2.225, 2.316, 18.872], [5.442, 1.523, 22.622], [3.692, 6.821, 24.554], [0.41, 8.118, 17.187], [0.361, 7.87, 20.918], [0.231, 0.084, 20.522], [1.949, 9.308, 22.794], [5.485, 6.352, 20.571], [5.393, 2.53, 19.018], [7.194, 4.382, 24.627], [0.137, 5.258, 20.707], [3.691, 4.379, 24.629], [0.197, 8.192, 23.075], [5.442, 5.53, 24.192], [8.943, 4.049, 22.812], [9.018, 1.649, 15.78], [3.7, 9.618, 24.613], [8.947, 0.267, 24.2], [0.352, 8.984, 19.099], [5.442, 4.049, 22.817], [0.196, 4.382, 24.621], [7.197, 8.188, 23.079], [3.728, 3.873, 19.246], [0.194, 6.821, 24.546], [5.44, 6.776, 22.6], [3.683, 2.681, 20.983], [8.964, 6.373, 20.474], [5.452, 9.306, 22.797], [1.946, 6.781, 22.596], [5.145, 9.804, 19.214], [1.862, 4.892, 18.909], [7.192, 1.564, 24.584], [0.198, 9.619, 24.613], [0.196, 1.563, 24.574], [8.951, 1.188, 20.491], [3.698, 8.189, 23.076], [7.192, 6.822, 24.555], [7.149, 3.854, 19.1], [0.31, 0.196, 17.462], [6.895, 3.975, 17.025], [6.97, 0.383, 17.437], [8.938, 6.778, 22.597], [7.201, 9.618, 24.618], [8.931, 4.975, 18.872], [3.654, 5.368, 20.74], [3.752, 0.16, 21.075], [1.946, 5.53, 24.185], [7.22, 5.309, 20.732], [7.192, 2.935, 23.11], [0.231, 2.582, 20.849], [7.23, 9.063, 19.17], [8.944, 5.529, 24.187], [6.942, 7.877, 20.808], [5.442, 5.092, 19.026], [5.449, 0.267, 24.201], [1.95, 1.525, 22.621], [0.062, 3.75, 19.07], [8.947, 9.306, 22.795], [1.95, 0.267, 24.199], [8.909, 10.215, 18.907], [1.951, 1.205, 20.524], [2.215, 6.246, 17.14], [1.941, 7.367, 18.859], [9.001, 0.271, 16.946], [7.184, 0.115, 20.649], [0.284, 3.429, 17.111], [6.84, 7.642, 15.814], [0.708, 5.933, 15.817], [8.525, 6.44, 15.756], [3.682, 4.719, 17.142], [10.297, 0.263, 13.23], [6.429, 0.977, 14.565], [7.307, 8.229, 13.978], [8.72, 9.088, 16.115], [5.282, 4.198, 15.906], [10.075, 7.5, 15.673], [1.934, 1.698, 16.469], [9.922, 1.888, 12.034], [0.066, 3.23, 13.617], [10.37, 8.175, 13.954], [6.461, 3.545, 14.398], [4.747, 2.309, 16.305], [5.807, 6.135, 15.669], [1.62, 9.73, 14.917], [5.578, 0.53, 16.142], [9.022, 7.841, 19.176], [8.844, 2.412, 18.904], [9.174, 3.921, 15.522], [3.849, 7.998, 20.768]]}, "structure_after_r2SCAN": {"cell_angstrom": [10.5, 10.5, 30.0], "elements": "Si O Si Si Si O O Si O O Si O O O O O Si O Si O O O O Si O Si Si O O O O Si O O O Si Si Si O O O Si Si Si Si O Si O O O O O O Si O O Si O O O O O O O O O Si O O Si O O Hf Hf O O O O Hf O Hf O O O O O O O Hf O O O O Hf Hf O O O Hf Hf O O Hf Hf O O O Hf O O O O O O O Hf Hf O Hf O O O O O O O O Hf O Hf O Hf Hf O O Hf O Hf O Hf O Hf Hf O Ta O O Ta O O O O O O O Ta Ta Pm Ta O O O O O O Ta O O Pm O", "tags": "00010100000110000111010101100011010000111011011010101100001101001110101121222121112211121121222212212221221122112221221111221112121121122122111111111111111111111111111111", "positions_angstrom": [[4.517, 4.554, 6.362], [3.075, 4.313, 7.056], [4.161, 9.939, 6.38], [7.103, 8.648, 12.427], [8.043, 7.101, 6.445], [4.378, 0.576, 10.394], [4.951, 3.144, 5.706], [3.866, 0.668, 8.86], [1.1, 3.578, 8.722], [8.564, 9.489, 8.811], [5.426, 1.963, 6.723], [7.035, 0.577, 10.236], [2.245, 4.514, 12.652], [9.339, 2.092, 8.451], [1.422, 2.11, 6.615], [8.844, 5.83, 5.849], [1.598, 0.598, 7.196], [5.985, 9.821, 12.216], [5.758, 0.6, 11.239], [8.326, 9.072, 11.45], [9.036, 8.365, 6.507], [8.237, 2.187, 12.835], [6.899, 2.22, 7.288], [3.462, 5.408, 13.148], [2.257, 0.732, 8.674], [5.217, 6.682, 11.211], [8.405, 10.184, 10.26], [7.51, 6.721, 7.943], [4.508, 1.939, 8.077], [8.569, 0.456, 6.554], [1.935, 9.202, 12.27], [0.913, 9.672, 13.453], [5.689, 4.797, 7.469], [4.631, 5.437, 12.04], [2.621, 10.382, 6.16], [6.006, 6.187, 8.242], [9.541, 4.578, 6.564], [8.461, 1.982, 7.069], [4.108, 7.902, 11.276], [5.612, 6.122, 9.776], [9.636, 0.64, 10.677], [9.264, 9.726, 7.344], [6.75, 2.265, 13.4], [3.246, 8.296, 12.591], [1.624, 3.633, 7.169], [3.333, 7.928, 16.09], [3.326, 9.303, 15.238], [5.227, 0.574, 5.908], [6.551, 7.228, 11.901], [0.638, 4.596, 6.305], [4.079, 4.854, 14.527], [5.017, 7.252, 7.521], [2.365, 2.543, 14.433], [4.102, 9.657, 19.815], [9.304, 4.631, 8.198], [4.519, 5.859, 5.371], [5.155, 7.275, 5.894], [0.322, 10.137, 7.388], [6.922, 7.864, 17.752], [5.917, 9.31, 15.85], [6.736, 7.377, 5.51], [2.832, 6.898, 13.309], [4.384, 8.617, 5.473], [4.37, 9.854, 8.019], [3.86, 10.594, 16.116], [9.748, 3.368, 10.665], [1.57, 3.176, 13.222], [8.979, 3.137, 6.048], [4.04, 9.078, 13.798], [10.008, 3.449, 9.083], [5.72, 1.923, 12.2], [1.361, 2.179, 11.953], [4.058, 3.133, 22.933], [2.163, 6.526, 20.372], [9.301, 1.722, 22.448], [4.06, 1.761, 24.407], [2.311, 4.251, 22.631], [2.693, 10.092, 19.122], [0.559, 3.136, 22.928], [7.534, 2.836, 20.765], [5.866, 1.468, 20.389], [2.569, 2.531, 18.735], [5.807, 1.722, 22.447], [4.056, 7.021, 24.378], [0.747, 8.362, 17.023], [0.704, 8.085, 20.755], [0.585, 0.298, 20.36], [2.313, 9.508, 22.619], [5.853, 6.59, 20.353], [5.736, 2.723, 18.862], [7.559, 4.581, 24.452], [0.458, 5.469, 20.563], [4.055, 4.579, 24.453], [0.562, 8.391, 22.899], [5.807, 5.729, 24.017], [9.307, 4.248, 22.636], [9.163, 1.936, 15.716], [4.064, 9.817, 24.437], [9.311, 0.466, 24.025], [0.69, 9.202, 18.927], [5.806, 4.249, 22.641], [0.561, 4.581, 24.446], [7.561, 8.388, 22.903], [4.071, 4.098, 19.094], [0.558, 7.021, 24.371], [5.804, 6.976, 22.425], [4.041, 2.883, 20.824], [9.294, 6.579, 20.289], [5.816, 9.506, 22.622], [2.311, 6.981, 22.421], [5.476, 10.044, 19.045], [2.177, 5.099, 18.792], [7.556, 1.763, 24.409], [0.563, 9.818, 24.437], [0.56, 1.762, 24.398], [9.295, 1.381, 20.326], [4.063, 8.388, 22.901], [7.556, 7.021, 24.38], [7.481, 4.051, 18.895], [0.609, 0.459, 17.288], [7.191, 4.126, 16.835], [7.274, 0.545, 17.387], [9.303, 6.977, 22.422], [7.565, 9.818, 24.442], [9.28, 5.169, 18.673], [4.018, 5.606, 20.558], [4.101, 0.358, 20.935], [2.31, 5.729, 24.01], [7.563, 5.516, 20.539], [7.556, 3.135, 22.934], [0.585, 2.785, 20.699], [7.587, 9.273, 19.003], [9.308, 5.729, 24.012], [7.34, 8.087, 20.669], [5.792, 5.279, 18.856], [5.814, 0.467, 24.026], [2.314, 1.724, 22.446], [0.403, 3.948, 18.938], [9.311, 9.506, 22.62], [2.314, 0.467, 24.023], [9.275, 10.415, 18.769], [2.306, 1.406, 20.367], [2.466, 6.421, 16.994], [2.242, 7.574, 18.698], [9.278, 0.523, 16.818], [7.533, 0.307, 20.492], [0.652, 3.598, 17.001], [7.044, 7.766, 15.796], [0.884, 6.096, 15.769], [8.744, 6.62, 15.771], [3.967, 4.906, 17.063], [10.428, 0.386, 13.229], [6.556, 1.082, 14.547], [7.46, 8.35, 13.973], [8.959, 9.279, 16.07], [5.48, 4.34, 15.759], [10.283, 7.711, 15.603], [2.266, 1.873, 16.452], [9.966, 1.949, 11.998], [-0.019, 3.439, 13.602], [10.564, 8.31, 13.863], [6.47, 3.637, 14.222], [4.926, 2.468, 16.265], [6.038, 6.259, 15.579], [1.824, 9.88, 14.836], [5.789, 0.678, 16.162], [9.373, 8.038, 18.98], [9.186, 2.592, 18.734], [9.5, 4.18, 15.582], [4.194, 8.218, 20.589]]}, "notes_on_the_results": {"known_limit": "Where our DFT code holds a lanthanide's 4f shell in the core, it uses pslibrary's PAW files with an added f projector. That projector was set by agreement with VASP, so a repeat in VASP isn't wholly independent. "}, "run_times": ["melt and quench of 2 cells with the learned potential PET-MAD, 64 runs (170 atoms): 2,063 to 6,745 s each on 4 vCPUs (AMD EPYC, Intel Xeon).", "r²SCAN relaxation in our DFT code, 128 runs (170 atoms): 132 to 729 s each on 16 vCPUs (AMD EPYC, Intel Xeon).", "HSE06 single point in our DFT code, 4 runs (170 atoms): 686 to 1,830 s each on 16 vCPUs (AMD EPYC, Intel Xeon)."]}